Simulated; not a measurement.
{"formula": "AcMg2TaN4", "space_group": "Pmn2_1", "property": "refractive index and optical absorption", "method": {"name": "r²SCAN by independent particles, moved to HSE06's gap, without excitons, local fields, phonons or spin–orbit coupling", "program": "dft", "known_error": "In our tests on 54 crystals with direct gaps over 1.2 eV, it missed the refractive index measured below the gap by 3% on average, while Abbe numbers were about a quarter too high, and absorption near the edge was often only half the measured."}, "notes": ["The onsets share the error of HSE06's gap. In our tests on 150 semiconductors to which it gave 1 to 4 eV, HSE06 missed the measured gap by 0.3 eV on average, and was up to about 1 eV too narrow in ionic ones.", "The remaining notes are on the crystal's structure and ground state.", "The gap in r²SCAN is typically 20 to 30% too narrow, by our tests."], "caution": "Some of these results are doubtful; see the notes after them.", "structure": {"cell": {"a": 7.595, "b": 5.827, "c": 5.576}, "sites": [["Mg", "4b", 0.2492, 0.171, 0], ["Ac", "2a", 0, 0.3091, 0.4876], ["Ta", "2a", 0, 0.7004, 0.0045], ["N", "2a", 0, 0.3647, 0.9615], ["N", "2a", 0, 0.7315, 0.3527], ["N", "4b", 0.2083, 0.842, 0.8681]], "relaxed_in": "r²SCAN", "starting_structure": "a calculated one from the Alexandria database"}, "values": {"refractive_index_at_long_wavelengths": 2.31, "electronic_permittivity": 5.35, "refractive_index_at_589_nm": 2.4, "refractive_index_at_589_nm_by_polarisation": {"along a": 2.44, "along b": 2.38, "along c": 2.38}, "birefringence_at_long_wavelengths": 0.049, "birefringence_at_589_nm": 0.054, "abbe_number": 21, "onset_of_direct_absorption_at_1_per_μm_eV": 4.13, "onset_above_band_gap_eV": 1.16, "onset_of_direct_absorption_at_10_per_μm_eV": 4.47, "direct_absorption_at_589_nm_per_μm": 0, "efficiency_of_an_ideal_solar_cell_0.5_μm_thick_by_direct_absorption_percent": 0.3}, "ground_state": {"method": "r²SCAN", "program": "dft", "energy_above_hull_meV_per_atom": 6, "magnetic_order": "none"}, "notes_on_the_results": {"notes": ["Every transition is moved up by 0.59 eV, which makes the least direct gap 3.25 eV, as in HSE06. The band gap in HSE06 is 2.96 eV, and without phonons nothing is absorbed between the two.", "The transition across r²SCAN's least direct gap, at Γ, is weak: its Kane energy 2|p|²/m is 0.02 eV, as a mean over polarisations (0.00 along a, 0.06 along b and 0.00 along c). That is summed over the 2 transitions within about 0.03 eV of the lowest. The first transition at that point whose mean Kane energy is 1 eV or more lies 1.50 eV higher.", "Direct absorption that is under 1 per μm, but can still matter in a thick piece, begins at the least direct gap of 3.25 eV.", "Some polarisation reaches 1 per μm at 4.06 eV, and at 4.24 eV all of them do, a spread of 0.18 eV. By axis, it is first reached at 4.06 eV along a, 4.24 eV along b and 4.18 eV along c.", "Up to 10 eV, the mean ε₂, smoothed by 0.1 eV, has a peak of 9.5 at 6.7 eV.", "Sunlight (AM1.5G) offers 2.1 mA/cm² above the band gap of 2.96 eV, of which a film 500 nm thick on a mirror, with no reflection at its front, absorbs 0.1 by direct transitions. With only the radiative loss of a perfect absorber with that gap, a film's efficiency would be 0.3%.", "Spin–orbit coupling, which is left out, narrows the least direct gap by 0.12 eV, and may move the onsets by as much."]}, "run_times": {"this_property": ["HSE06 single point (16 atoms, 32 k-points): 39 s on 16 vCPUs (Intel Xeon).", "r²SCAN single point with independent-particle optics, 2 runs (16 atoms, 72 k-points): 44 s (1 k-point for the optics, 61 empty bands) and 6.9 min (86 empty bands, k·p interpolation between the k-points) on 4 vCPUs (Intel Xeon).", "Together these used 41 vCPU-minutes."]}}